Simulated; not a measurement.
{"material": "amorphous SiO₂/largely crystalline HfO₂ with an oxide layer of 50% Al and 50% Hg", "family": "dipole layers between amorphous silica and largely crystalline hafnia", "design": {"dopant": "Hg", "codopant": "Al", "share": 50}, "added_cations_1e14_per_cm2": {"Al": 3.63, "Hg": 3.63}, "method": "Learned potentials made this structure. NEP89 quenched the two films, and PET-MAD relaxed them, and then, with every mass set to 25 u, melted the middle of the stack at 5000 K, held it at 3200 K for 4.5 ps, cooled it to 1400 K in 9 ps and then to 100 K, and relaxed it. r²SCAN at 500 eV (PAW, Γ point, dipole correction) then relaxed it for up to 12 steps, towards 0.12 eV/Å. Atoms tagged 0 stayed where the potentials put them, and those tagged 2 moved as one body. The undoped stacks' and crystalline oxides' values were calculated beforehand in the DFT code, with the same PAW files. A threshold shift is the vacuum step of a blank, which is the same stack with a layer of HfO₂, less this stack's.", "check_against_measurements": "This method missed its check: for six elements, differences between mean shifts were 0.32 V off, where 0.25 was allowed and predicting no change gives 0.44. That supports a large change's direction, and not its size. The other quantities are unchecked. Measured with Al alone, in other stacks: +40 mV for each 10¹⁴/cm² (Suarez-Segovia et al., IEEE Electron Device Letters), and +0.12 V for 0.56 nm of its oxide (Zheng et al., IEEE Transactions on Electron Devices, 2022). No measured shift was compared for Hg.", "limits": "There is no silicon channel, gate metal or fixed charge, and the layer was put at the interface by hand. The potentials have no explicit long-range electrostatics. PET-MAD's energies favour large dipoles more than r²SCAN's do, so it probably exaggerates differences between layers. The slab's free faces can set its gap. The melt's height is fixed by an assumed volume for each oxide, which the added thickness mostly repeats.", "note": "This is one small glass. Its step scatters from glass to glass by 0.6 to 1.2 V, depending on the layer, so only the mean of many is a prediction. A state's shares are as the DFT code divides it among the atoms, and another division would give other shares.", "zero_of_the_shifts": "The blank only adds HfO₂ to HfO₂, which should shift nothing, yet its vacuum step lies 0.26 ± 0.05 V from that of the stack with no layer, for an unknown cause. So the zero of these shifts is unsure by about that much, and those from the blank were mostly more negative than the measured ones.", "threshold_shift_of_all_cells_V": {"mean": -0.323, "standard_error": 0.075, "cells": 103, "mean_from_the_stack_with_no_layer": -0.052}, "r2SCAN": {"vacuum_step_hafnia_less_silica_eV": -1.276, "slab_gap_eV": 2.645, "highest_filled_state_shares": {"O": 0.92, "Si": 0.01, "Hf": 0.01, "Al": 0.01, "Hg": 0.04}, "lowest_empty_state_shares": {"O": 0.5, "Si": 0.03, "Hf": 0.01, "Al": 0.03, "Hg": 0.44}, "threshold_shift_V": -0.347, "largest_force_left_eV_per_angstrom": 0.502, "dopants": {"Al": {"effective_coordination_number": 4.11, "oxygen_bond_angstrom": 1.803, "share_of_its_oxygens_on_Si": 0.4, "share_of_its_oxygens_on_Hf": 0.67}, "Hg": {"effective_coordination_number": 2.15, "oxygen_bond_angstrom": 2.051, "share_of_its_oxygens_on_Si": 0.57, "share_of_its_oxygens_on_Hf": 0.29}}, "Si_O_Si_bridges": 42, "oxygens_on_one_Si": 12, "O_O_bonds": 0}, "structure_from_the_learned_potentials": {"cell_angstrom": [10.5, 10.5, 29.0], "elements": "O Si O Si O O O Si Si Si Si O O O O O O O Si O O O O O O O O Si Si O O O Si Si Si Si O O O O O Si O Si Si O O Si O O O Si Si Si O O Si O O O O O O O O O O Si Si O O Si O O O O Hf O Hf O Hf O O O O O O O Hf O O O O Hf O Hf Hf Hf Hf Hf O O O O O O O O Hf Hf O O O O O O O O Hf Hf O O Hf O Hf O O Hf O Hf O Hf O O Hf O Hf O Hf Hf O Hf O O O Al O O O O O Hg Al O Al O Hg O Al Hg O Hg", "tags": "111000110111011110001100110111010010110011110001111000000001000001000001122112111111121221121221221122221211112111222112122222222112112122121122111111111111111111", "positions_angstrom": [[9.972, 3.052, 11.043], [5.504, 1.229, 16.137], [6.722, 2.35, 10.24], [8.991, 2.382, 6.504], [5.299, 9.043, 7.403], [9.316, 6.219, 5.418], [0.691, 8.63, 12.446], [9.391, 1.568, 11.261], [4.609, 7.704, 7.986], [2.112, 4.877, 11.613], [6.628, 2.105, 11.864], [1.849, 9.861, 10.15], [9.418, 9.768, 7.765], [0.052, 0.519, 11.706], [6.933, 5.534, 9.692], [2.969, 6.213, 11.803], [4.39, 5.086, 9.683], [3.86, 3.095, 8.291], [1.38, 1.75, 6.863], [6.755, 5.609, 5.41], [2.564, 3.696, 12.658], [4.959, 7.557, 9.602], [10.026, 8.776, 5.417], [5.055, 3.831, 6.151], [6.257, 3.537, 12.506], [8.847, 0.936, 9.885], [8.08, 2.36, 7.858], [5.504, 6.107, 10.196], [9.751, 4.65, 11.262], [8.398, 4.996, 12.038], [10.437, 7.407, 7.615], [8.163, 1.628, 12.332], [5.292, 5.45, 6.084], [2.692, 6.386, 6.435], [2.563, 0.751, 9.601], [8.342, 5.941, 9.044], [5.838, 6.083, 11.813], [9.63, 5.421, 9.843], [0.071, 2.704, 6.776], [8.96, 0.892, 5.799], [2.047, 4.382, 10.044], [0.589, 9.548, 11.097], [0.548, 5.205, 12.04], [3.102, 10.341, 14.824], [9.948, 10.167, 6.267], [8.339, 5.241, 7.603], [8.464, 3.611, 5.585], [7.546, 1.51, 9.111], [7.884, 7.545, 16.599], [4.135, 0.998, 15.368], [5.605, 0.953, 12.333], [4.161, 2.634, 6.769], [5.199, 0.071, 7.918], [8.218, 5.172, 5.984], [0.951, 0.298, 6.264], [2.693, 2.35, 6.097], [10.4, 7.28, 5.985], [2.547, 5.174, 7.528], [3.906, 0.121, 8.896], [10.086, 8.746, 10.106], [8.208, 7.57, 8.884], [5.4, 6.366, 7.451], [3.919, 6.022, 5.4], [6.625, 0.3, 8.625], [1.715, 1.569, 8.426], [2.632, 1.664, 10.908], [4.995, 1.237, 6.792], [9.597, 8.398, 8.615], [3.162, 4.442, 8.856], [3.12, 7.67, 7.329], [1.366, 6.71, 5.583], [6.867, 5.039, 12.589], [2.08, 9.96, 16.023], [1.85, 9.744, 23.595], [1.851, 6.247, 23.6], [2.431, 4.705, 18.573], [4.117, 4.31, 19.48], [1.848, 2.744, 23.596], [1.359, 2.905, 18.221], [0.278, 6.241, 19.844], [4.214, 0.863, 19.46], [3.017, 7.174, 18.244], [5.293, 1.204, 17.776], [5.265, 6.177, 19.81], [8.486, 9.497, 18.796], [4.255, 4.497, 21.586], [0.81, 2.521, 13.805], [9.504, 4.502, 21.585], [3.001, 7.995, 23.171], [9.438, 9.952, 15.629], [8.24, 2.721, 19.728], [9.508, 7.994, 21.586], [1.474, 5.71, 15.827], [2.997, 0.995, 23.168], [6.776, 0.997, 21.782], [9.72, 8.05, 19.485], [0.415, 9.745, 22.066], [5.666, 6.246, 22.07], [4.31, 8.143, 19.33], [6.647, 6.361, 18.087], [9.501, 1.001, 21.583], [1.53, 4.497, 21.781], [9.541, 9.749, 23.534], [9.539, 2.749, 23.536], [3.93, 4.284, 15.032], [9.543, 6.246, 23.542], [1.859, 2.793, 16.335], [0.58, 0.881, 18.047], [9.463, 0.948, 19.362], [9.247, 4.582, 19.422], [6.78, 4.498, 21.78], [2.987, 2.468, 19.383], [0.169, 2.741, 19.92], [2.448, 0.485, 13.504], [4.251, 0.996, 21.586], [7.102, 6.246, 23.599], [4.292, 9.747, 23.544], [5.23, 4.283, 17.847], [2.042, 4.05, 14.876], [8.246, 0.997, 23.168], [7.047, 5.484, 14.102], [4.292, 6.244, 23.539], [8.251, 7.996, 23.17], [1.535, 7.996, 21.78], [2.997, 4.494, 23.17], [7.099, 2.748, 23.597], [6.782, 7.995, 21.782], [5.662, 2.748, 22.07], [7.101, 9.745, 23.596], [7.953, 9.649, 16.839], [5.365, 9.824, 20.038], [5.663, 9.745, 22.071], [5.786, 8.159, 18.077], [0.154, 9.792, 20.053], [0.412, 2.747, 22.067], [8.27, 6.538, 19.343], [8.249, 4.497, 23.169], [1.526, 0.996, 21.779], [1.356, 6.243, 17.738], [0.414, 6.247, 22.07], [5.499, 2.705, 19.92], [6.865, 2.718, 18.275], [4.257, 8.002, 21.589], [4.289, 2.746, 23.538], [0.014, 4.47, 17.895], [7.068, 6.853, 15.162], [5.89, 6.027, 16.19], [6.509, 0.027, 15.757], [4.021, 9.033, 14.377], [7.432, 8.21, 14.006], [0.547, 8.232, 17.891], [10.423, 1.03, 14.844], [1.51, 9.813, 17.693], [7.75, 4.502, 17.976], [2.074, 1.915, 12.558], [2.991, 9.886, 18.788], [6.313, 9.816, 13.269], [8.129, 1.189, 17.725], [5.307, 4.355, 16.02], [3.338, 7.596, 13.163], [6.161, 2.735, 16.013], [9.39, 8.414, 13.351]]}, "structure_after_r2SCAN": {"cell_angstrom": [10.5, 10.5, 29.0], "elements": "O Si O Si O O O Si Si Si Si O O O O O O O Si O O O O O O O O Si Si O O O Si Si Si Si O O O O O Si O Si Si O O Si O O O Si Si Si O O Si O O O O O O O O O O Si Si O O Si O O O O Hf O Hf O Hf O O O O O O O Hf O O O O Hf O Hf Hf Hf Hf Hf O O O O O O O O Hf Hf O O O O O O O O Hf Hf O O Hf O Hf O O Hf O Hf O Hf O O Hf O Hf O Hf Hf O Hf O O O Al O O O O O Hg Al O Al O Hg O Al Hg O Hg", "tags": "111000110111011110001100110111010010110011110001111000000001000001000001122112111111121221121221221122221211112111222112122222222112112122121122111111111111111111", "positions_angstrom": [[9.941, 3.057, 11.055], [5.784, 1.453, 15.757], [6.754, 2.404, 10.188], [8.991, 2.382, 6.504], [5.299, 9.043, 7.403], [9.316, 6.219, 5.418], [0.841, 8.667, 12.425], [9.381, 1.56, 11.25], [4.609, 7.704, 7.986], [2.091, 5.019, 11.511], [6.62, 2.097, 11.793], [1.878, 9.92, 10.157], [9.418, 9.768, 7.765], [0.012, 0.492, 11.693], [6.934, 5.544, 9.709], [2.85, 6.414, 11.643], [4.388, 5.06, 9.709], [3.86, 3.095, 8.291], [1.38, 1.75, 6.863], [6.755, 5.609, 5.41], [2.714, 3.869, 12.496], [4.956, 7.539, 9.6], [10.026, 8.776, 5.417], [5.055, 3.831, 6.151], [6.219, 3.503, 12.466], [8.848, 0.932, 9.867], [8.08, 2.36, 7.858], [5.498, 6.094, 10.209], [9.727, 4.648, 11.297], [8.382, 4.995, 12.113], [10.437, 7.407, 7.615], [8.138, 1.63, 12.299], [5.292, 5.45, 6.084], [2.692, 6.386, 6.435], [2.584, 0.788, 9.586], [8.342, 5.941, 9.044], [5.818, 6.051, 11.836], [9.598, 5.415, 9.877], [0.071, 2.704, 6.776], [8.96, 0.892, 5.799], [1.988, 4.46, 9.976], [0.626, 9.564, 11.086], [0.538, 5.222, 12.036], [3.326, 10.523, 14.598], [9.948, 10.167, 6.267], [8.339, 5.241, 7.603], [8.464, 3.611, 5.585], [7.552, 1.508, 9.096], [8.19, 7.673, 16.198], [4.399, 1.198, 15.014], [5.595, 0.922, 12.158], [4.161, 2.634, 6.769], [5.199, 0.071, 7.918], [8.218, 5.172, 5.984], [0.951, 0.298, 6.264], [2.693, 2.35, 6.097], [10.4, 7.28, 5.985], [2.547, 5.174, 7.528], [3.906, 0.121, 8.896], [10.136, 8.735, 10.094], [8.208, 7.57, 8.884], [5.4, 6.366, 7.451], [3.919, 6.022, 5.4], [6.625, 0.3, 8.625], [1.715, 1.569, 8.426], [2.681, 1.787, 10.815], [4.995, 1.237, 6.792], [9.597, 8.398, 8.615], [3.162, 4.442, 8.856], [3.12, 7.67, 7.329], [1.366, 6.71, 5.583], [6.828, 4.988, 12.596], [2.346, 10.194, 15.826], [2.245, 10.01, 23.219], [2.246, 6.513, 23.223], [2.81, 4.977, 18.237], [4.518, 4.553, 19.077], [2.243, 3.01, 23.22], [1.73, 3.18, 17.914], [0.675, 6.497, 19.476], [4.571, 1.137, 19.11], [3.425, 7.468, 17.894], [5.597, 1.461, 17.4], [5.653, 6.447, 19.41], [8.833, 9.734, 18.524], [4.65, 4.763, 21.21], [0.982, 2.666, 13.679], [9.9, 4.768, 21.209], [3.396, 8.261, 22.795], [9.557, 10.024, 15.365], [8.603, 2.981, 19.306], [9.903, 8.26, 21.21], [1.803, 5.982, 15.501], [3.392, 1.261, 22.792], [7.171, 1.263, 21.406], [10.099, 8.291, 19.141], [0.81, 10.011, 21.69], [6.061, 6.512, 21.694], [4.732, 8.441, 18.955], [7.016, 6.594, 17.769], [9.897, 1.267, 21.207], [1.925, 4.763, 21.405], [9.936, 10.015, 23.158], [9.934, 3.015, 23.16], [4.219, 4.518, 14.731], [9.938, 6.512, 23.165], [2.258, 2.98, 16.062], [0.887, 1.157, 17.713], [9.789, 1.19, 18.997], [9.612, 4.824, 19.045], [7.175, 4.764, 21.404], [3.361, 2.744, 19.057], [0.519, 3.012, 19.573], [2.591, 0.597, 13.296], [4.646, 1.262, 21.21], [7.497, 6.512, 23.223], [4.687, 10.013, 23.167], [5.581, 4.433, 17.424], [2.34, 4.269, 14.64], [8.642, 1.263, 22.791], [6.966, 5.346, 14.178], [4.687, 6.51, 23.163], [8.646, 8.262, 22.794], [1.93, 8.262, 21.404], [3.393, 4.76, 22.794], [7.494, 3.014, 23.221], [7.177, 8.261, 21.406], [6.057, 3.014, 21.693], [7.496, 10.011, 23.22], [8.068, 9.793, 16.643], [5.764, 10.121, 19.664], [6.058, 10.011, 21.694], [6.291, 8.51, 17.749], [0.571, 10.046, 19.659], [0.807, 3.013, 21.69], [8.661, 6.776, 18.996], [8.644, 4.763, 22.793], [1.921, 1.262, 21.403], [1.762, 6.525, 17.41], [0.809, 6.513, 21.694], [5.89, 2.956, 19.545], [7.2, 2.96, 17.86], [4.652, 8.268, 21.212], [4.684, 3.012, 23.162], [0.379, 4.718, 17.537], [7.15, 7.003, 14.912], [5.943, 6.415, 16.015], [6.741, 0.191, 15.423], [4.187, 9.166, 14.172], [7.46, 8.108, 13.577], [0.904, 8.466, 17.558], [10.584, 1.151, 14.693], [1.818, 10.07, 17.493], [8.092, 4.769, 17.574], [2.221, 2.078, 12.466], [3.35, 10.14, 18.508], [6.379, 9.774, 13.002], [8.406, 1.362, 17.379], [5.729, 4.643, 15.532], [3.338, 7.78, 12.999], [6.487, 2.926, 15.589], [9.532, 8.507, 13.365]]}, "run_times": ["melt and quench of 2 cells with the learned potential PET-MAD, 64 runs (162 atoms): 2,296 to 6,358 s each on 4 vCPUs (AMD EPYC, Intel Xeon).", "r²SCAN relaxation, 126 runs (162 atoms): 115 to 1,462 s each on 16 vCPUs (AMD EPYC, Intel Xeon).", "HSE06 single point, 4 runs (162 atoms): 617 to 666 s each on 16 vCPUs (AMD EPYC)."]}